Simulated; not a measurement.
{"series": "Responses to fields and strains: ZnO, in a cell of 48 formula units, as a film", "what_changes": "the strain", "about": "These values are gathered from the members' own records, and the series may have further members that aren't given here. A pair of members is compared in the methods that have both. The methods disagree on it if two put it in opposite orders, each by more than any stated margin, and it's otherwise too close to tell if one is within that margin. Signs are counted likewise. A percentage is null where the mean size is within the margin. Agreement between methods doesn't show that they're right.", "quantities": [{"quantity": "the wurtzite phase's static permittivity along c", "methods_and_checks": ["DFT, for one domain at 0 K, from structures that the learned potential PET-MAD proposed. Each functional has its own relaxations. Against measurements, the static permittivity of stress-free cells in r²SCAN+rVV10 had errors of +12 to +18% (2 values) in ZnO and its alloys."], "members": [{"member": "-3%", "r²SCAN+rVV10": 8.94, "r²SCAN": 9.05, "PBEsol": 10.27, "LDA": 9.55}, {"member": "-2%", "r²SCAN+rVV10": 9.11, "r²SCAN": 9.23, "PBEsol": 10.45, "LDA": 9.73}, {"member": "-1%", "r²SCAN+rVV10": 9.3, "r²SCAN": 9.43, "PBEsol": 10.65, "LDA": 9.91}, {"member": "0%", "r²SCAN+rVV10": 9.52, "r²SCAN": 9.65, "PBEsol": 10.87, "LDA": 10.11}, {"member": "1%", "r²SCAN+rVV10": 9.77, "r²SCAN": 9.89, "PBEsol": 11.1, "LDA": 10.34}, {"member": "2%", "r²SCAN+rVV10": 10.07, "r²SCAN": 10.16, "PBEsol": 11.36, "LDA": 10.59}, {"member": "3%", "r²SCAN+rVV10": 10.43, "r²SCAN": 10.49, "PBEsol": 11.67, "LDA": 10.9}], "agreement": {"margin": 0.05, "all methods": {"on_each_member's_sign": {"agree": 7, "disagree": 0}, "on_each_pair's_order": {"agree": 21, "disagree": 0}}, "r²SCAN against r²SCAN+rVV10": {"on_each_member's_sign": {"agree": 7, "disagree": 0}, "on_each_pair's_order": {"agree": 21, "disagree": 0}, "mean_difference": 0.109, "mean_absolute_difference_as_percent_of_the_mean_size": 1.1, "mean_absolute_difference_in_changes_between_members_as_percent_of_their_mean_size": 4.4}, "PBEsol against r²SCAN+rVV10": {"on_each_member's_sign": {"agree": 7, "disagree": 0}, "on_each_pair's_order": {"agree": 21, "disagree": 0}, "mean_difference": 1.32, "mean_absolute_difference_as_percent_of_the_mean_size": 13.7, "mean_absolute_difference_in_changes_between_members_as_percent_of_their_mean_size": 6.7}, "LDA against r²SCAN+rVV10": {"on_each_member's_sign": {"agree": 7, "disagree": 0}, "on_each_pair's_order": {"agree": 21, "disagree": 0}, "mean_difference": 0.57, "mean_absolute_difference_as_percent_of_the_mean_size": 5.9, "mean_absolute_difference_in_changes_between_members_as_percent_of_their_mean_size": 9.8}}}, {"quantity": "the wurtzite phase's e33, in C/m²", "methods_and_checks": ["DFT, for one domain at 0 K, from structures that the learned potential PET-MAD proposed. Each functional has its own relaxations. Against measurements, the constants e of stress-free cells in r²SCAN+rVV10 had errors of +9 to +43% (3 values) in ZnO and its alloys."], "members": [{"member": "-3%", "r²SCAN+rVV10": 1.0, "r²SCAN": 0.95, "PBEsol": 0.94, "LDA": 1.02}, {"member": "-2%", "r²SCAN+rVV10": 1.1, "r²SCAN": 1.04, "PBEsol": 1.03, "LDA": 1.11}, {"member": "-1%", "r²SCAN+rVV10": 1.21, "r²SCAN": 1.15, "PBEsol": 1.13, "LDA": 1.21}, {"member": "0%", "r²SCAN+rVV10": 1.33, "r²SCAN": 1.26, "PBEsol": 1.24, "LDA": 1.32}, {"member": "1%", "r²SCAN+rVV10": 1.47, "r²SCAN": 1.4, "PBEsol": 1.37, "LDA": 1.44}, {"member": "2%", "r²SCAN+rVV10": 1.63, "r²SCAN": 1.57, "PBEsol": 1.53, "LDA": 1.6}, {"member": "3%", "r²SCAN+rVV10": 1.83, "r²SCAN": 1.77, "PBEsol": 1.71, "LDA": 1.79}], "agreement": {"margin": 0.015, "all methods": {"on_each_member's_sign": {"agree": 7, "disagree": 0}, "on_each_pair's_order": {"agree": 21, "disagree": 0}}, "r²SCAN against r²SCAN+rVV10": {"on_each_member's_sign": {"agree": 7, "disagree": 0}, "on_each_pair's_order": {"agree": 21, "disagree": 0}, "mean_difference": -0.0614, "mean_absolute_difference_as_percent_of_the_mean_size": 4.5, "mean_absolute_difference_in_changes_between_members_as_percent_of_their_mean_size": 2.1}, "PBEsol against r²SCAN+rVV10": {"on_each_member's_sign": {"agree": 7, "disagree": 0}, "on_each_pair's_order": {"agree": 21, "disagree": 0}, "mean_difference": -0.0886, "mean_absolute_difference_as_percent_of_the_mean_size": 6.5, "mean_absolute_difference_in_changes_between_members_as_percent_of_their_mean_size": 6.8}, "LDA against r²SCAN+rVV10": {"on_each_member's_sign": {"agree": 7, "disagree": 0}, "on_each_pair's_order": {"agree": 21, "disagree": 0}, "mean_difference": -0.0114, "mean_absolute_difference_as_percent_of_the_mean_size": 1.5, "mean_absolute_difference_in_changes_between_members_as_percent_of_their_mean_size": 7.6}}}, {"quantity": "the wurtzite phase's d33 with its plane clamped, in pm/V", "methods_and_checks": ["DFT, for one domain at 0 K, from structures that the learned potential PET-MAD proposed. Each functional has its own relaxations. Against measurements, the constants d of stress-free cells in r²SCAN+rVV10 had errors of +71 to +122% (2 values) in ZnO and its alloys."], "members": [{"member": "-3%", "r²SCAN+rVV10": 3.45, "r²SCAN": 3.31, "PBEsol": 3.38, "LDA": 3.31}, {"member": "-2%", "r²SCAN+rVV10": 4.12, "r²SCAN": 3.96, "PBEsol": 4.02, "LDA": 3.91}, {"member": "-1%", "r²SCAN+rVV10": 4.93, "r²SCAN": 4.74, "PBEsol": 4.79, "LDA": 4.63}, {"member": "0%", "r²SCAN+rVV10": 5.95, "r²SCAN": 5.7, "PBEsol": 5.74, "LDA": 5.52}, {"member": "1%", "r²SCAN+rVV10": 7.26, "r²SCAN": 6.98, "PBEsol": 6.96, "LDA": 6.64}, {"member": "2%", "r²SCAN+rVV10": 9.01, "r²SCAN": 8.68, "PBEsol": 8.55, "LDA": 8.14}, {"member": "3%", "r²SCAN+rVV10": 11.49, "r²SCAN": 11.07, "PBEsol": 10.74, "LDA": 10.22}], "agreement": {"margin": 0.05, "all methods": {"on_each_member's_sign": {"agree": 7, "disagree": 0}, "on_each_pair's_order": {"agree": 21, "disagree": 0}}, "r²SCAN against r²SCAN+rVV10": {"on_each_member's_sign": {"agree": 7, "disagree": 0}, "on_each_pair's_order": {"agree": 21, "disagree": 0}, "mean_difference": -0.253, "mean_absolute_difference_as_percent_of_the_mean_size": 3.8, "mean_absolute_difference_in_changes_between_members_as_percent_of_their_mean_size": 3.5}, "PBEsol against r²SCAN+rVV10": {"on_each_member's_sign": {"agree": 7, "disagree": 0}, "on_each_pair's_order": {"agree": 21, "disagree": 0}, "mean_difference": -0.29, "mean_absolute_difference_as_percent_of_the_mean_size": 4.4, "mean_absolute_difference_in_changes_between_members_as_percent_of_their_mean_size": 8.1}, "LDA against r²SCAN+rVV10": {"on_each_member's_sign": {"agree": 7, "disagree": 0}, "on_each_pair's_order": {"agree": 21, "disagree": 0}, "mean_difference": -0.549, "mean_absolute_difference_as_percent_of_the_mean_size": 8.3, "mean_absolute_difference_in_changes_between_members_as_percent_of_their_mean_size": 13.9}}}, {"quantity": "the wurtzite phase's thickness coupling kt², in %", "methods_and_checks": ["DFT, for one domain at 0 K, from structures that the learned potential PET-MAD proposed. Each functional has its own relaxations. This quantity wasn't checked against measurements in ZnO."], "members": [{"member": "-3%", "r²SCAN+rVV10": 4.2, "r²SCAN": 3.8, "PBEsol": 3.4, "LDA": 3.8}, {"member": "-2%", "r²SCAN+rVV10": 5.3, "r²SCAN": 4.8, "PBEsol": 4.3, "LDA": 4.8}, {"member": "-1%", "r²SCAN+rVV10": 6.7, "r²SCAN": 6.1, "PBEsol": 5.4, "LDA": 6.0}, {"member": "0%", "r²SCAN+rVV10": 8.6, "r²SCAN": 7.8, "PBEsol": 6.9, "LDA": 7.5}, {"member": "1%", "r²SCAN+rVV10": 11.0, "r²SCAN": 10.1, "PBEsol": 8.9, "LDA": 9.5}, {"member": "2%", "r²SCAN+rVV10": 14.1, "r²SCAN": 13.2, "PBEsol": 11.5, "LDA": 12.2}, {"member": "3%", "r²SCAN+rVV10": 18.6, "r²SCAN": 17.5, "PBEsol": 15.1, "LDA": 15.9}], "agreement": {"margin": 0.15, "all methods": {"on_each_member's_sign": {"agree": 7, "disagree": 0}, "on_each_pair's_order": {"agree": 21, "disagree": 0}}, "r²SCAN against r²SCAN+rVV10": {"on_each_member's_sign": {"agree": 7, "disagree": 0}, "on_each_pair's_order": {"agree": 21, "disagree": 0}, "mean_difference": -0.743, "mean_absolute_difference_as_percent_of_the_mean_size": 7.6, "mean_absolute_difference_in_changes_between_members_as_percent_of_their_mean_size": 4.9}, "PBEsol against r²SCAN+rVV10": {"on_each_member's_sign": {"agree": 7, "disagree": 0}, "on_each_pair's_order": {"agree": 21, "disagree": 0}, "mean_difference": -1.86, "mean_absolute_difference_as_percent_of_the_mean_size": 19.0, "mean_absolute_difference_in_changes_between_members_as_percent_of_their_mean_size": 18.6}, "LDA against r²SCAN+rVV10": {"on_each_member's_sign": {"agree": 7, "disagree": 0}, "on_each_pair's_order": {"agree": 21, "disagree": 0}, "mean_difference": -1.26, "mean_absolute_difference_as_percent_of_the_mean_size": 12.8, "mean_absolute_difference_in_changes_between_members_as_percent_of_their_mean_size": 16.1}}}, {"quantity": "the wurtzite phase's C33, in GPa", "methods_and_checks": ["DFT, for one domain at 0 K, from structures that the learned potential PET-MAD proposed. Each functional has its own relaxations. Against measurements, the stiffness of stress-free cells in r²SCAN+rVV10 had errors of −19 to +14% (5 values) in ZnO and its alloys."], "members": [{"member": "-3%", "r²SCAN+rVV10": 290.0, "r²SCAN": 286.0, "PBEsol": 279.0, "LDA": 308.0}, {"member": "-2%", "r²SCAN+rVV10": 267.0, "r²SCAN": 263.0, "PBEsol": 257.0, "LDA": 283.0}, {"member": "-1%", "r²SCAN+rVV10": 244.0, "r²SCAN": 242.0, "PBEsol": 236.0, "LDA": 261.0}, {"member": "0%", "r²SCAN+rVV10": 223.0, "r²SCAN": 221.0, "PBEsol": 217.0, "LDA": 239.0}, {"member": "1%", "r²SCAN+rVV10": 202.0, "r²SCAN": 201.0, "PBEsol": 198.0, "LDA": 218.0}, {"member": "2%", "r²SCAN+rVV10": 181.0, "r²SCAN": 181.0, "PBEsol": 179.0, "LDA": 197.0}, {"member": "3%", "r²SCAN+rVV10": 160.0, "r²SCAN": 160.0, "PBEsol": 159.0, "LDA": 175.0}], "agreement": {"margin": 1.5, "all methods": {"on_each_member's_sign": {"agree": 7, "disagree": 0}, "on_each_pair's_order": {"agree": 21, "disagree": 0}}, "r²SCAN against r²SCAN+rVV10": {"on_each_member's_sign": {"agree": 7, "disagree": 0}, "on_each_pair's_order": {"agree": 21, "disagree": 0}, "mean_difference": -1.86, "mean_absolute_difference_as_percent_of_the_mean_size": 0.8, "mean_absolute_difference_in_changes_between_members_as_percent_of_their_mean_size": 3.5}, "PBEsol against r²SCAN+rVV10": {"on_each_member's_sign": {"agree": 7, "disagree": 0}, "on_each_pair's_order": {"agree": 21, "disagree": 0}, "mean_difference": -6.0, "mean_absolute_difference_as_percent_of_the_mean_size": 2.7, "mean_absolute_difference_in_changes_between_members_as_percent_of_their_mean_size": 8.3}, "LDA against r²SCAN+rVV10": {"on_each_member's_sign": {"agree": 7, "disagree": 0}, "on_each_pair's_order": {"agree": 21, "disagree": 0}, "mean_difference": 16.3, "mean_absolute_difference_as_percent_of_the_mean_size": 7.3, "mean_absolute_difference_in_changes_between_members_as_percent_of_their_mean_size": 1.8}}}]}